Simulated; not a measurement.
{"formula": "AgZn2In2", "space_group": "C2/c", "property": "orbital make-up of the electronic states", "method": {"name": "r²SCAN, with Löwdin's projections of the states", "program": "our DFT code", "known_error": "In our tests on 61 crystals, our DFT code and VASP agreed within 0.05 eV on a centre and 1 point on a share nine times in ten, but another choice of orbitals often changes a share by 10 to 60% of itself, and typically moves a centre by 0.1 eV, or by 0.3 for an early metal's d and 0.7 for a metal's p."}, "notes": ["Our DFT code projects the states on free atoms' orbitals, made orthogonal by Löwdin's method, and our own script averages over energy, so counts and shares are approximate.", "A shell's centre is the mean energy of the middle 80% of its filled states, over all its element's atoms, and its marks are the means around their 10% and 90% points. Its count includes its share of the bonds, so a formally empty shell has one too.", "In our tests against measurement (in arXiv:1505.05245 and arXiv:2007.11150), r²SCAN put the d states of Zn and Cd 1.6 to 3.2 eV too high.", "Energies are from the Fermi level, and states are counted down to −12 eV, or −17 for Zn 3d, In 5s and In 5p. A shell may have gaps between its marks, so its centre is a mean and needn't be a level. Weight in a distant band can pull a mark far out, and the centre too.", "Densities of states are of both spins, and are converged to about 5%, except beside narrow peaks and in dips. Those at the Fermi level are averaged over about 0.1 eV, so beside a steep edge they take in its tail.", "The rest of the states lies in shells that aren't named, such as most elements' outer s, or in no orbital, as between the atoms. Most metals' empty p shells aren't projected on, so their neighbours' counts and shares take in part of that weight.", "These states are calculated without spin–orbit coupling, which would split In 5p."], "structure": {"cell": {"a": 10.929, "b": 6.773, "c": 5.669, "beta": 105.66}, "sites": [["Ag", "4e", 0, 0.002, 0.25], ["Zn", "8f", 0.1497, 0.2552, 0.0751], ["In", "8f", 0.1231, 0.3341, 0.5624]], "relaxed_in": "r²SCAN", "starting_structure": "a calculated one from the Alexandria database"}, "values": {"filled_shells": {"Ag 4d": {"electrons_per_atom": 9.8, "centre_eV": -5.31, "lower_mark_eV": -6.5, "upper_mark_eV": -4.3}, "Zn 3d": {"electrons_per_atom": 10.0, "centre_eV": -7.67, "lower_mark_eV": -8.0, "upper_mark_eV": -7.3}, "In 5s": {"electrons_per_atom": 1.5, "centre_eV": -5.19, "lower_mark_eV": -8.6, "upper_mark_eV": -1.3}, "In 5p": {"electrons_per_atom": 2.5, "centre_eV": -3.23, "lower_mark_eV": -7.5, "upper_mark_eV": -0.5}}, "states_at_the_fermi_level_per_eV_per_atom": 0.36, "mean_states_per_eV_per_atom_in_ranges_from_the_fermi_level": {"−1.5 to 0 eV": 0.35, "−0.3 to 0 eV": 0.36, "0 to 0.3 eV": 0.33, "0 to 1.5 eV": 0.3}, "shares_at_the_fermi_level_percent": {"In 5p": 56, "In 5s": 12, "Ag 4d": 2, "Zn 3d": 1, "the rest": 29}, "states_at_the_fermi_level_per_eV_per_atom_of_its_element": {"Ag 4d": 0.044, "Zn 3d": 0.009, "In 5s": 0.11, "In 5p": 0.5}}, "ground_state": {"method": "r²SCAN", "program": "our DFT code", "energy_above_hull_meV_per_atom": 76, "magnetic_order": "none"}, "notes_on_the_results": {"notes": ["Within 1.5 eV of the Fermi level the density of states, per eV and atom and averaged over about 0.1 eV, is highest (0.39) at −0.50 eV. Within 1.5 eV of the Fermi level it is lowest (0.27) at +1.25 eV."]}, "run_times": {"this_property": ["Our DFT code, r²SCAN single point with density of states (10 atoms, 252 k-points, 12×12×12 k-mesh for the density of states): 55 s on 16 vCPUs (AMD EPYC)."]}}